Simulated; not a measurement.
{"material": "amorphous SiO₂/largely crystalline HfO₂ with an oxide layer of 50% Ac and 50% P", "family": "dipole layers between amorphous silica and largely crystalline hafnia", "design": {"dopant": "P", "codopant": "Ac", "share": 50}, "added_cations_1e14_per_cm2": {"Ac": 3.63, "P": 3.63}, "method": "Learned potentials made this structure. NEP89 quenched the two films, and PET-MAD relaxed them, and then, with every mass set to 25 u, melted the middle of the stack at 5000 K, held it at 3200 K for 4.5 ps, cooled it to 1400 K in 9 ps and then to 100 K, and relaxed it. r²SCAN at 500 eV (PAW, Γ point, dipole correction) then relaxed it for up to 12 steps, towards 0.12 eV/Å. Atoms tagged 0 stayed where the potentials put them, and those tagged 2 moved as one body. The undoped stacks' and crystalline oxides' values were calculated beforehand in the DFT code, with the same PAW files. A threshold shift is the vacuum step of a blank, which is the same stack with a layer of HfO₂, less this stack's. In trials with P alone, no chain of bonds joined the silica to the hafnia in 3 of 16 cells. The shift of such a cell is that of two separate faces with the oxide between them, and not of a bonded gate stack.", "check_against_measurements": "This method missed its check: for six elements, differences between mean shifts were 0.32 V off, where 0.25 was allowed and predicting no change gives 0.44. That supports a large change's direction, and not its size. The other quantities are unchecked. No measured shift was compared for Ac. No measured shift was compared for P.", "limits": "There is no silicon channel, gate metal or fixed charge, and the layer was put at the interface by hand. The potentials have no explicit long-range electrostatics. PET-MAD's energies favour large dipoles more than r²SCAN's do, so it probably exaggerates differences between layers. The slab's free faces can set its gap. The melt's height is fixed by an assumed volume for each oxide, which the added thickness mostly repeats.", "note": "This is one small glass. Its step scatters from glass to glass by 0.6 to 1.2 V, depending on the layer, so only the mean of many is a prediction. A state's shares are as the DFT code divides it among the atoms, and another division would give other shares.", "zero_of_the_shifts": "The blank only adds HfO₂ to HfO₂, which should shift nothing, yet its vacuum step lies 0.26 ± 0.05 V from that of the stack with no layer, for an unknown cause. So the zero of these shifts is unsure by about that much, and those from the blank were mostly more negative than the measured ones.", "threshold_shift_of_all_cells_V": {"mean": -0.328, "standard_error": 0.091, "cells": 127, "mean_from_the_stack_with_no_layer": -0.067}, "r2SCAN": {"vacuum_step_hafnia_less_silica_eV": -1.84, "slab_gap_eV": 3.615, "highest_filled_state_shares": {"Si": 0.04, "O": 0.94, "Hf": 0.0, "Ac": 0.01, "P": 0.0}, "lowest_empty_state_shares": {"Si": 0.0, "O": 0.4, "Hf": 0.6, "Ac": 0.0, "P": 0.0}, "threshold_shift_V": 0.988, "largest_force_left_eV_per_angstrom": 0.105, "dopants": {"Ac": {"effective_coordination_number": 6.12, "oxygen_bond_angstrom": 2.574, "share_of_its_oxygens_on_Si": 0.23, "share_of_its_oxygens_on_Hf": 0.54}, "P": {"effective_coordination_number": 3.94, "oxygen_bond_angstrom": 1.542, "share_of_its_oxygens_on_Si": 0.06, "share_of_its_oxygens_on_Hf": 0.56}}, "Si_O_Si_bridges": 46, "oxygens_on_one_Si": 4, "O_O_bonds": 0}, "structure_from_the_learned_potentials": {"cell_angstrom": [10.5, 10.5, 30.0], "elements": "Si O Si O O O O O O Si O O O O Si Si O Si O Si O O O O Si O Si Si O O Si O O Si Si Si O O O Si O Si O O O Si Si Si Si O O O O O O O O O O O Si Si O O Si O O Si O O O O O O O Hf Hf O O Hf O O O Hf O O Hf O Hf O O Hf O Hf O O Hf Hf O O Hf O O Hf O O O O Hf Hf Hf O O O O O Hf O Hf O O O O O O O O Hf Hf O O O Hf Hf Hf O O O O O O Hf Hf O Ac O O O P O Ac O P O O Ac O O O O O Ac P P O O O O", "tags": "000101000011010100011110011110011111011001010010000110010001110111100011112121111121212121212111112212112121222211122122222112111221221212221222111111111111111111111111", "positions_angstrom": [[9.522, 5.212, 6.39], [1.116, 10.161, 7.601], [8.882, 2.516, 6.384], [1.55, 9.821, 11.632], [2.77, 6.05, 5.558], [8.254, 3.085, 12.413], [8.828, 3.955, 5.607], [6.67, 3.954, 8.956], [2.35, 8.626, 5.676], [1.227, 9.735, 6.011], [9.994, 8.012, 12.357], [9.604, 5.366, 12.426], [7.623, 1.512, 6.116], [4.643, 8.143, 10.189], [9.323, 7.994, 6.33], [3.371, 4.419, 9.129], [2.025, 3.406, 5.296], [4.542, 7.228, 8.841], [2.175, 1.933, 7.346], [2.76, 0.256, 11.064], [8.379, 1.086, 10.715], [0.772, 1.805, 9.521], [2.508, 1.81, 11.474], [5.944, 7.46, 8.022], [6.15, 8.318, 6.642], [4.214, 10.238, 11.618], [8.99, 6.808, 11.917], [9.908, 7.898, 9.45], [2.816, 0.23, 9.435], [8.635, 5.38, 7.758], [1.447, 2.0, 5.889], [6.699, 9.697, 10.357], [6.132, 2.268, 10.91], [6.187, 7.177, 13.406], [9.404, 3.945, 11.659], [1.435, 2.753, 10.695], [1.71, 0.561, 5.168], [4.248, 3.095, 9.377], [5.844, 8.673, 12.694], [3.375, 7.465, 6.126], [9.518, 6.581, 5.548], [7.397, 1.802, 11.824], [7.717, 8.217, 6.222], [4.234, 5.75, 9.463], [3.365, 7.484, 7.752], [2.111, 4.739, 6.272], [1.025, 8.247, 11.708], [8.258, 4.146, 8.733], [6.875, 0.624, 7.283], [3.033, 4.495, 7.567], [9.944, 7.774, 7.836], [5.765, 5.708, 16.983], [0.302, 3.171, 11.752], [5.924, 9.937, 6.735], [8.842, 2.826, 7.981], [9.399, 9.359, 9.924], [4.935, 7.755, 5.671], [0.576, 4.932, 6.77], [10.242, 9.147, 5.642], [0.874, 7.737, 10.14], [8.116, 10.294, 9.774], [5.779, 2.678, 9.391], [5.98, 1.523, 8.275], [8.906, 6.884, 10.278], [5.4, 9.184, 11.177], [9.006, 4.212, 10.139], [7.495, 6.77, 12.541], [1.67, 0.915, 8.498], [10.326, 1.927, 6.012], [8.086, 10.448, 8.128], [2.066, 4.12, 10.061], [2.056, 7.504, 12.636], [8.536, 1.269, 21.192], [4.751, 6.576, 13.567], [1.515, 4.855, 24.827], [3.24, 8.054, 20.594], [8.52, 6.3, 23.297], [6.614, 9.319, 19.167], [9.96, 8.64, 16.816], [10.397, 7.609, 20.692], [6.741, 7.174, 15.028], [4.764, 9.802, 16.016], [6.764, 2.464, 22.821], [10.276, 2.448, 20.761], [1.509, 2.411, 24.765], [7.237, 9.969, 16.822], [3.264, 3.707, 24.404], [1.354, 3.757, 20.353], [6.765, 3.714, 24.408], [7.505, 1.939, 18.725], [5.018, 10.106, 24.824], [3.08, 2.511, 20.649], [10.262, 7.707, 22.806], [1.7, 5.37, 19.046], [6.458, 4.25, 19.785], [1.655, 6.506, 21.093], [8.109, 8.567, 17.873], [5.135, 10.121, 17.914], [6.768, 10.434, 23.011], [8.521, 10.112, 24.822], [6.927, 2.453, 20.678], [3.268, 5.178, 23.012], [3.382, 6.576, 19.085], [6.473, 8.065, 20.794], [10.265, 10.433, 23.0], [1.706, 4.191, 17.404], [3.263, 2.457, 22.816], [1.734, 8.567, 15.962], [5.018, 1.048, 23.302], [10.268, 8.961, 24.39], [1.516, 1.045, 23.289], [10.257, 2.461, 22.81], [3.553, 9.3, 18.796], [5.023, 1.791, 20.979], [8.708, 3.784, 20.829], [8.516, 2.419, 24.773], [5.018, 6.296, 23.3], [1.456, 1.312, 21.197], [3.27, 8.959, 24.394], [6.778, 7.712, 22.815], [3.272, 7.705, 22.811], [3.27, 10.43, 23.003], [5.012, 4.858, 24.832], [9.37, 8.796, 19.424], [4.862, 9.081, 21.151], [1.518, 7.664, 24.759], [10.227, 5.916, 19.466], [8.327, 5.315, 19.611], [3.25, 2.708, 17.458], [8.528, 7.668, 24.772], [6.767, 5.185, 23.018], [1.157, 7.133, 17.868], [8.516, 1.052, 23.295], [1.517, 6.292, 23.293], [5.151, 5.597, 19.044], [5.011, 2.414, 24.778], [3.764, 3.971, 19.144], [5.023, 7.665, 24.77], [8.518, 4.862, 24.829], [10.267, 5.179, 23.008], [5.083, 6.51, 21.004], [6.773, 8.962, 24.4], [10.264, 3.708, 24.4], [1.519, 10.106, 24.815], [10.161, 4.197, 15.61], [1.927, 1.326, 16.507], [7.614, 4.805, 15.433], [4.984, 1.588, 17.57], [0.635, 7.649, 16.51], [8.766, 2.028, 16.501], [3.389, 8.603, 14.161], [2.641, 0.548, 14.169], [8.764, 2.376, 17.981], [1.427, 8.968, 20.471], [8.928, 3.935, 18.045], [1.268, 10.128, 18.316], [10.004, 1.779, 18.74], [2.679, 1.549, 18.968], [6.88, 6.808, 19.166], [8.089, 6.67, 17.012], [6.906, 0.984, 13.098], [6.326, 1.119, 15.324], [7.014, 6.027, 16.087], [2.323, 1.746, 15.009], [8.459, 6.709, 21.179], [1.207, 2.674, 14.546], [0.254, 6.498, 15.601], [3.622, 2.578, 15.368]]}, "structure_after_r2SCAN": {"cell_angstrom": [10.5, 10.5, 30.0], "elements": "Si O Si O O O O O O Si O O O O Si Si O Si O Si O O O O Si O Si Si O O Si O O Si Si Si O O O Si O Si O O O Si Si Si Si O O O O O O O O O O O Si Si O O Si O O Si O O O O O O O Hf Hf O O Hf O O O Hf O O Hf O Hf O O Hf O Hf O O Hf Hf O O Hf O O Hf O O O O Hf Hf Hf O O O O O Hf O Hf O O O O O O O O Hf Hf O O O Hf Hf Hf O O O O O O Hf Hf O Ac O O O P O Ac O P O O Ac O O O O O Ac P P O O O O", "tags": "000101000011010100011110011110011111011001010010000110010001110111100011112121111121212121212111112212112121222211122122222112111221221212221222111111111111111111111111", "positions_angstrom": [[9.522, 5.212, 6.39], [1.116, 10.161, 7.601], [8.882, 2.516, 6.384], [1.664, 9.868, 11.649], [2.77, 6.05, 5.558], [8.227, 3.098, 12.367], [8.828, 3.955, 5.607], [6.67, 3.954, 8.956], [2.35, 8.626, 5.676], [1.227, 9.735, 6.011], [10.249, 7.952, 12.347], [9.724, 5.323, 12.429], [7.623, 1.512, 6.116], [4.66, 8.178, 10.148], [9.323, 7.994, 6.33], [3.36, 4.432, 9.131], [2.025, 3.406, 5.296], [4.542, 7.228, 8.841], [2.175, 1.933, 7.346], [2.844, 0.304, 11.036], [8.436, 1.141, 10.613], [0.765, 1.799, 9.506], [2.573, 1.863, 11.395], [5.944, 7.46, 8.022], [6.15, 8.318, 6.642], [4.32, 10.289, 11.538], [9.195, 6.808, 11.899], [10.039, 7.939, 9.441], [2.844, 0.247, 9.406], [8.635, 5.38, 7.758], [1.447, 2.0, 5.889], [6.764, 9.704, 10.279], [6.134, 2.255, 10.881], [6.433, 7.281, 13.382], [9.413, 3.924, 11.635], [1.44, 2.756, 10.665], [1.71, 0.561, 5.168], [4.241, 3.111, 9.365], [5.965, 8.673, 12.568], [3.375, 7.465, 6.126], [9.518, 6.581, 5.548], [7.431, 1.782, 11.734], [7.717, 8.217, 6.222], [4.225, 5.76, 9.472], [3.365, 7.484, 7.752], [2.111, 4.739, 6.272], [1.254, 8.256, 11.665], [8.258, 4.146, 8.733], [6.875, 0.624, 7.283], [3.033, 4.495, 7.567], [9.944, 7.774, 7.836], [6.09, 5.893, 16.739], [0.275, 3.094, 11.718], [5.924, 9.937, 6.735], [8.842, 2.826, 7.981], [9.469, 9.374, 9.929], [4.935, 7.755, 5.671], [0.576, 4.932, 6.77], [10.242, 9.147, 5.642], [1.034, 7.835, 10.072], [8.186, 10.298, 9.746], [5.768, 2.685, 9.374], [5.98, 1.523, 8.275], [9.119, 6.866, 10.27], [5.474, 9.205, 11.097], [9.011, 4.243, 10.133], [7.695, 6.836, 12.477], [1.67, 0.915, 8.498], [10.326, 1.927, 6.012], [8.086, 10.448, 8.128], [2.037, 4.142, 10.041], [2.371, 7.552, 12.508], [8.843, 1.715, 20.824], [5.064, 6.635, 13.75], [1.814, 5.33, 24.443], [3.512, 8.499, 20.195], [8.819, 6.775, 22.912], [6.954, 9.822, 18.903], [10.065, 8.919, 16.413], [10.681, 8.024, 20.299], [7.175, 7.425, 14.94], [5.001, 10.208, 15.769], [7.062, 2.939, 22.437], [10.59, 2.905, 20.371], [1.807, 2.887, 24.38], [7.446, 10.312, 16.54], [3.562, 4.182, 24.019], [1.669, 4.189, 19.978], [7.064, 4.189, 24.023], [7.85, 2.381, 18.322], [5.317, 10.581, 24.439], [3.386, 2.922, 20.255], [10.56, 8.182, 22.422], [1.99, 5.783, 18.651], [6.779, 4.701, 19.455], [1.953, 6.948, 20.73], [8.308, 8.882, 17.537], [5.434, 10.53, 17.619], [7.067, 10.909, 22.626], [8.82, 10.587, 24.437], [7.251, 2.882, 20.268], [3.567, 5.653, 22.627], [3.659, 6.98, 18.702], [6.752, 8.524, 20.43], [10.563, 10.908, 22.616], [2.052, 4.611, 17.026], [3.562, 2.932, 22.431], [1.855, 9.039, 15.665], [5.317, 1.524, 22.917], [10.567, 9.436, 24.005], [1.814, 1.521, 22.904], [10.555, 2.936, 22.425], [3.826, 9.675, 18.463], [5.339, 2.217, 20.63], [9.027, 4.217, 20.374], [8.815, 2.894, 24.389], [5.317, 6.772, 22.916], [1.759, 1.763, 20.836], [3.568, 9.434, 24.009], [7.077, 8.187, 22.43], [3.57, 8.181, 22.427], [3.569, 10.905, 22.619], [5.311, 5.333, 24.447], [9.643, 9.164, 19.014], [5.135, 9.507, 20.802], [1.816, 8.139, 24.375], [10.535, 6.295, 19.144], [8.623, 5.76, 19.127], [3.594, 3.103, 17.097], [8.826, 8.143, 24.388], [7.066, 5.66, 22.634], [1.371, 7.56, 17.531], [8.814, 1.528, 22.911], [1.816, 6.767, 22.908], [5.418, 5.997, 18.739], [5.31, 2.89, 24.393], [4.075, 4.366, 18.81], [5.322, 8.14, 24.386], [8.816, 5.338, 24.444], [10.565, 5.654, 22.623], [5.364, 6.937, 20.658], [7.072, 9.437, 24.015], [10.562, 4.183, 24.015], [1.818, 10.581, 24.43], [10.594, 4.516, 15.175], [2.261, 1.766, 16.14], [7.893, 4.973, 15.18], [5.32, 2.01, 17.322], [0.813, 8.029, 16.161], [9.177, 2.357, 16.14], [3.684, 8.84, 14.041], [3.017, 0.835, 13.885], [9.145, 2.756, 17.605], [1.691, 9.392, 20.1], [9.354, 4.298, 17.657], [1.513, 10.52, 17.913], [10.345, 2.129, 18.403], [2.976, 1.952, 18.593], [7.089, 7.319, 18.756], [8.462, 6.74, 16.894], [7.007, 0.887, 12.962], [6.682, 1.675, 15.114], [7.376, 6.187, 15.904], [2.749, 2.086, 14.646], [8.727, 7.136, 20.771], [1.729, 3.072, 14.109], [0.555, 6.859, 15.247], [4.079, 2.864, 15.039]]}, "run_times": ["melt and quench of 2 cells with the learned potential PET-MAD, 64 runs (168 atoms): 2,144 to 7,727 s each on 4 vCPUs (AMD EPYC, Intel Xeon).", "r²SCAN relaxation, 127 runs (168 atoms): 392 to 2,006 s each on 16 vCPUs (AMD EPYC, Intel Xeon).", "HSE06 single point, 4 runs (168 atoms): 931 to 1,715 s each on 16 vCPUs (AMD EPYC, Intel Xeon)."]}